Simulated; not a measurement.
{"formula": "Mg(NO3)3", "space_group": "Cc", "property": "plasma frequency and Fermi velocity", "method": {"name": "r²SCAN", "program": "The DFT code and BoltzTraP2 26.3.1", "known_error": "In our tests on 28 metals, its plasma frequencies missed the measured ones by 13% in the median and were mostly too high, most of all in the magnets Fe and FeSn, at 1.7 and 2.6 times the measured."}, "notes": ["BoltzTraP2 interpolated the bands from 466 irreducible k-points. The sums over the Fermi surface are at 300 K, without spin–orbit coupling. The plasma frequency is Drude's, unscreened. All electrons are taken to have one mean free path λ, which isn't calculated. Correlations that make electrons heavier are left out.", "These are the figures of the magnetic order that is given, and can change much with that order.", "The remaining notes are on the crystal's structure and ground state.", "r²SCAN can give a metal moments that are too large, or that the real one lacks, and can choose the wrong order."], "caution": "Some of these results are doubtful; see the notes after them.", "values": {"plasma_frequency_eV": 0.37, "rms_fermi_velocity_1e5_m_per_s": 0.44, "resistivity_times_mean_free_path_1e-16_ohm_m2": 177, "lowest_plasma_frequency_eV": 0.14, "highest_plasma_frequency_eV": 0.6, "resistivity_times_mean_free_path_along_best_axis_1e-16_ohm_m2": 72.4, "resistivity_times_mean_free_path_along_worst_axis_1e-16_ohm_m2": 807, "spin_polarisation_of_current_percent": -100}, "structure": {"cell": {"a": 13.819, "b": 6.774, "c": 8.842, "beta": 122.26}, "sites": [["Mg", "4a", 0, 0.2199, 0], ["N", "4a", 0.0671, 0.1684, 0.7185], ["N", "4a", 0.2491, 0.3878, 0.2039], ["N", "4a", 0.432, 0.0399, 0.7252], ["O", "4a", 0.0256, 0.1051, 0.8052], ["O", "4a", 0.0565, 0.0692, 0.5924], ["O", "4a", 0.1179, 0.3276, 0.7572], ["O", "4a", 0.1736, 0.2707, 0.1828], ["O", "4a", 0.2382, 0.5094, 0.582], ["O", "4a", 0.3382, 0.4017, 0.3563], ["O", "4a", 0.3603, 0.0629, 0.1023], ["O", "4a", 0.4681, 0.0029, 0.3857], ["O", "4a", 0.4718, 0.1928, 0.6979]], "relaxed_in": "r²SCAN", "starting_structure": "a calculated one from the Alexandria database"}, "ground_state": {"method": "r²SCAN", "program": "dft", "energy_above_hull_meV_per_atom": 94, "magnetic_order": "ferromagnetic", "kind_of_order_is_decided_in_this_method": false}, "notes_on_the_results": {"notes": ["The plasma frequency is 0.60 eV at 6° from the normal to the ab plane, 0.18 along b and 0.14 at 6° from a, with a root mean square of 0.37.", "The resistivity times λ is 72.4 × 10⁻¹⁶ Ω m² at 6° from the normal to the ab plane, 526 along b and 807 at 6° from a, with a harmonic mean of 177.", "The mean plasma frequency is 0.00 eV for the majority spin and 0.37 eV for the minority spin, which add in squares. In these sums the two spins have 0.00 and 0.36 states per eV and atom. With one relaxation time, the current's spin polarisation is 100%, in favour of the minority spin.", "A plasma frequency under 0.2 eV may be mostly the k-mesh's noise.", "The remaining notes are on the crystal's structure and ground state.", "The magnetic order is undecided, since a rougher run with opposed spins, which are slight within the atomic spheres, ended near or below parallel spins and wasn't followed up.", "The ground state's Fermi level lies about 0.1 eV below a gap of about 3.6 eV, with 2 holes between them for every 26 atoms. The crystal's carriers and moments are those of holes in its anions' p bands. A functional without exact exchange spreads such holes too far, and so can a hybrid on the same symmetric structure. A real crystal would probably trap them, on single anions or in bonds between two, and not be a magnetic metal."]}, "run_times": {"this_property": ["r²SCAN single point with band energies, 5 runs (26 atoms, 288 k-points, spin-polarised): from 67 s (bands at 69 k-points) to 2.7 min (bands at 320 k-points) on 16 vCPUs (AMD EPYC), summing to 9.7 min.", "BoltzTraP2, band interpolation and Boltzmann transport, 3 runs (26 atoms, 8 bands): from 3 s (69 irreducible k-points) to 3 s (466 irreducible k-points) on 4 vCPUs (AMD EPYC), summing to 9 s.", "Together these used 2.6 vCPU-hours."]}}